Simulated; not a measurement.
{"formula": "SrPt2GaGe", "space_group": "P4/nmm", "property": "plasma frequency and Fermi velocity", "method": {"name": "r²SCAN", "program": "The DFT code and BoltzTraP2 26.3.1", "known_error": "In our tests on 28 metals, its plasma frequencies missed the measured ones by 13% in the median and were mostly too high, most of all in the magnets Fe and FeSn, at 1.7 and 2.6 times the measured."}, "notes": ["BoltzTraP2 interpolated the bands from 660 irreducible k-points. The sums over the Fermi surface are at 300 K, without spin–orbit coupling. The plasma frequency is Drude's, unscreened. All electrons are taken to have one mean free path λ, which isn't calculated. Correlations that make electrons heavier are left out."], "structure": {"origin_choice": 2, "cell": {"a": 4.369, "c": 10.325}, "sites": [["Sr", "2c", 0.25, 0.25, 0.2492], ["Pt", "2a", 0.75, 0.25, 0], ["Pt", "2c", 0.25, 0.25, 0.6306], ["Ga", "2b", 0.75, 0.25, 0.5], ["Ge", "2c", 0.25, 0.25, 0.875]], "relaxed_in": "r²SCAN", "starting_structure": "a calculated one from the Open Quantum Materials Database"}, "values": {"plasma_frequency_eV": 4.87, "rms_fermi_velocity_1e5_m_per_s": 5.71, "resistivity_times_mean_free_path_1e-16_ohm_m2": 12.3, "lowest_plasma_frequency_eV": 3.75, "highest_plasma_frequency_eV": 5.34, "resistivity_times_mean_free_path_along_best_axis_1e-16_ohm_m2": 10.1, "resistivity_times_mean_free_path_along_worst_axis_1e-16_ohm_m2": 21.7}, "ground_state": {"method": "r²SCAN", "program": "dft", "energy_above_hull_meV_per_atom": 0, "magnetic_order": "none"}, "notes_on_the_results": {"notes": ["The plasma frequency is 5.34 eV in the ab plane and 3.75 along c, with a root mean square of 4.87. On their own k-mesh, these sums have 0.55 states per eV and atom at the Fermi level.", "The resistivity times λ is 10.1 × 10⁻¹⁶ Ω m² in the ab plane and 21.7 along c, with a harmonic mean of 12.3."]}, "run_times": {"this_property": ["r²SCAN single point with band energies (10 atoms, 256 k-points, bands at 50 k-points): 21 s on 4 vCPUs (AMD EPYC).", "r²SCAN single point with band energies, 6 runs (10 atoms, 256 k-points): from 9 s (bands at 252 k-points) to 24 s (bands at 660 k-points) on 16 vCPUs (AMD EPYC), summing to 91 s.", "BoltzTraP2, band interpolation and Boltzmann transport, 4 runs (10 atoms, 8 bands): from 7 s (50 irreducible k-points) to 8 s (660 irreducible k-points) on 4 vCPUs (AMD EPYC), summing to 30 s.", "Together these used 28 vCPU-minutes."]}}